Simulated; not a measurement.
{"formula": "Ba2PrRuO6", "space_group": "C2/m", "property": "electronic permittivity and Born charges", "method": {"name": "HSE06 perturbation theory, with the ions held, on the structure from r²SCAN, in its magnetic order", "program": "our DFT code", "known_error": "In our tests of HSE06 on 15 magnetic insulators, beside four in which it gave no value or didn't finish, the electronic permittivity was typically 6% from the measured one, and no crystal's mean error was much over 10%, except in two compounds of Eu, whose values were 20 and 51% too high, but no tested crystal had 4f in the core or had a moment on a 4d or 5d metal."}, "notes": ["The indices and the reflectance, at normal incidence, hold well below the gap and above the vibrations, and the polarisability is by Clausius and Mossotti's relation. A single permittivity is a mean over directions, and the single index and the reflectance follow from the mean electronic permittivity. The principal indices are listed lowest first, and the birefringence is their spread.", "Tensors have x along a and y in the plane of a and b, and a Born tensor is that of the atom at its site's listed position, with a row for each direction of the field. An element's sites are numbered in the structure's order.", "The structure's stability wasn't tested in HSE06.", "The remaining notes are on the crystal's structure and ground state.", "Pr is calculated as trivalent, with its 4f electrons held in the core, so their moment and levels are left out. Its PAW file is pslibrary's, regenerated with an added f projector that was set by agreement with VASP.", "Pr's filled 4f level can really lie above the anions' bands, and narrow the gap greatly.", "r²SCAN can choose the wrong magnetic order, or give one to a crystal that really has none."], "caution": "Some of these results are doubtful; see the notes after them.", "structure": {"cell": {"a": 10.426, "b": 6.018, "c": 6.074, "beta": 125.27}, "sites": [["Ba", "4i", 0.2482, 0, 0.7453], ["Pr", "2a", 0, 0, 0], ["Ru", "2d", 0, 0.5, 0.5], ["O", "4i", 0.273, 0, 0.2243], ["O", "8j", 0.0258, 0.2707, 0.2998]], "relaxed_in": "r²SCAN", "starting_structure": "a calculated one from the Materials Project"}, "values": {"electronic_permittivity": 5.03, "refractive_index": 2.24, "principal_refractive_indices": [2.238, 2.245, 2.248], "birefringence": 0.01, "reflectance_below_the_gap": 0.147, "electronic_polarisability_Å3_per_formula_unit": 21.3, "electronic_permittivity_tensor": [[5.05, 0, 0.01], [0, 5.01, 0], [0.01, 0, 5.05]], "born_charges_e": [{"site": "Ba", "mean": 2.7, "tensor": [[2.69, 0, 0], [0, 2.7, 0], [-0.09, 0, 2.72]]}, {"site": "Pr", "mean": 5.45, "tensor": [[5.42, 0, -0.43], [0, 5.37, 0], [0.37, 0, 5.55]]}, {"site": "Ru", "mean": 6.34, "tensor": [[6.38, 0, 0.08], [0, 6.34, 0], [-0.06, 0, 6.3]]}, {"site": "O1", "mean": -2.86, "tensor": [[-3.68, 0, -1.54], [0, -1.72, 0], [-1.62, 0, -3.19]]}, {"site": "O2", "mean": -2.87, "tensor": [[-2.45, 1.06, 0.86], [1.05, -3.42, -1.26], [0.78, -1.22, -2.73]]}]}, "ground_state": {"method": "r²SCAN", "program": "our DFT code", "energy_above_hull_meV_per_atom": 0, "magnetic_order_without_4f_moments": "antiferromagnetic"}, "notes_on_the_results": {"notes": ["The field's k-mesh was a little too coarse. So HSE06's response is corrected by half of the change that PBEsol+U shows from that mesh to a converged one, since HSE06's electronic permittivity changed by about that share in our tests. Uncorrected, the mean electronic permittivity is 5.00.", "Where the gap without exact exchange is narrow or closed, as it is here, HSE06's electronic permittivity can be far off.", "The remaining notes are on the crystal's structure and ground state.", "The crystal's relaxation began in space group P2_1/c with 20 atoms in the primitive cell, and ended within 0.03 Å of the higher symmetry of space group C2/m.", "Without a U, the gap in r²SCAN of a compound with moments on an open d shell can be several times too narrow.", "The ground state leaves out spin–orbit coupling, which is strong on Ru, and can change or remove the moments, and with them the order and any gap."]}, "run_times": {"this_property": ["Our DFT code, HSE06 single point (20 atoms, 36 k-points, spin-polarised): 5.3 min on 16 vCPUs (AMD EPYC).", "Our DFT code, HSE06 DFPT permittivity and Born charges with their ground state (20 atoms, 36 k-points, spin-polarised): 54 min on 32 vCPUs (Intel Xeon).", "Our DFT code, PBEsol+U single point (20 atoms, 36 k-points, spin-polarised): 35 s on 4 vCPUs (Intel Xeon).", "Our DFT code, PBEsol+U single point (20 atoms, 108 k-points, spin-polarised): 88 s on 16 vCPUs (Intel Xeon).", "Our DFT code, PBEsol+U single point with band energies, 2 runs (20 atoms, 108 k-points, spin-polarised): 19 s (bands at 29 k-points) and 29 s (bands at 147 k-points) on 16 vCPUs (AMD EPYC).", "Our DFT code, PBEsol+U DFPT permittivity and Born charges with their ground state (20 atoms, 36 k-points, spin-polarised): 77 s on 16 vCPUs (AMD EPYC).", "Our DFT code, PBEsol+U DFPT permittivity and Born charges with their ground state (20 atoms, 72 k-points, 288-point k-mesh for the field's response in a reduced basis, spin-polarised): 7.4 min on 32 vCPUs (Intel Xeon).", "Together these used 35 vCPU-hours."]}}